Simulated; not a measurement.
{"formula": "Li2WSiN4", "space_group": "I-4", "property": "effective masses", "method": {"name": "r²SCAN without spin–orbit coupling or phonons, as the bare bands' conductivity masses, averaged over each edge's carriers at 300 K", "program": "The DFT code and BoltzTraP2 26.3.1", "known_error": "In our tests against HSE06 with spin–orbit coupling, r²SCAN's mean masses were 8% off for the electrons of 12 semiconductors and 13% off for the holes of nine, which were mostly too light."}, "notes": ["A carrier's mass is the harmonic mean over directions.", "The distance to the next band is the least at one k-point, among the states within 0.1 eV of the edge.", "Spin–orbit coupling on its heavy atoms can change the masses markedly.", "Coordinates of k are in the reciprocal axes of the conventional cell.", "The remaining notes are on the crystal's structure and ground state.", "The gap in r²SCAN is typically 20 to 30% too narrow, by our tests."], "values": {"electron_mass_mₑ": 0.96, "electron_masses_by_direction_mₑ": {"in the ab plane": 1.1, "along c": 0.73}, "electron_density_of_states_mass_mₑ": 0.95, "effective_density_of_conduction_states_at_300_K_per_cm3": 2.3e+19, "conduction_bottom_at": "zone-boundary point k = (0, 0, 1)", "distance_to_the_next_conduction_band_eV": 0.83, "hole_mass_mₑ": 2.1, "hole_masses_by_direction_mₑ": {"in the ab plane": 2.9, "along c": 1.3}, "hole_density_of_states_mass_mₑ": 7.3, "effective_density_of_valence_states_at_300_K_per_cm3": 5e+20, "valence_top_at": "near k = (0.63, 0.03, 0)", "distance_to_the_next_valence_band_eV": 0.26}, "structure": {"cell": {"a": 4.662, "c": 8.383}, "sites": [["Li", "2a", 0, 0, 0], ["Li", "2c", 0, 0.5, 0.25], ["W", "2b", 0, 0, 0.5], ["Si", "2d", 0, 0.5, 0.75], ["N", "8g", 0.1887, 0.2638, 0.6286]], "relaxed_in": "r²SCAN", "starting_structure": "a calculated one from the Alexandria database"}, "ground_state": {"method": "r²SCAN", "program": "dft", "energy_above_hull_meV_per_atom": 29, "magnetic_order": "none"}, "run_times": {"this_property": ["r²SCAN single point with band energies, 4 runs (8 atoms, 5×5×5 k-mesh): from 5 s (bands at 1 k-point) to 20 s (bands at 261 k-points) on 4 vCPUs (Intel Xeon), summing to 56 s.", "r²SCAN single point with band energies, 2 runs (8 atoms, 5×5×5 k-mesh, bands at 320 k-points): 7 to 11 s each on 16 vCPUs (Intel Xeon).", "BoltzTraP2, band interpolation and Boltzmann transport (8 atoms, 4 bands, 603 irreducible k-points): 8 s on 4 vCPUs (AMD EPYC).", "Together these used 9.1 vCPU-minutes."]}}